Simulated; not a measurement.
{"formula": "K3LiPd2O6", "space_group": "C2/m", "property": "effective masses", "method": {"name": "r²SCAN without spin–orbit coupling or phonons, as the bare bands' conductivity masses, averaged over each edge's carriers at 300 K", "program": "The DFT code and BoltzTraP2 26.3.1", "known_error": "We have no test on the edges of a gap that may lie between d levels, whose masses depend strongly on the functional."}, "notes": ["A carrier's mass is the harmonic mean over directions.", "The distance to the next band is the least at one k-point, among the states within 0.1 eV of the edge.", "Coordinates of k are in the reciprocal axes of the conventional cell.", "The remaining notes are on the crystal's structure and ground state.", "In our tests on compounds of Rh, Ir, Pd, Pt or Au with oxygen or a halogen, the gap in r²SCAN was typically 30 to 50% narrower than HSE06's, which may itself be too wide."], "caution": "Some of these results are doubtful; see the notes after them.", "values": {"electron_mass_mₑ": 2.7, "electron_masses_by_direction_mₑ": {"at 19° from a": 1.6, "along b": 2.6, "at 19° from the normal to the ab plane": 10}, "electron_density_of_states_mass_mₑ": 6.6, "effective_density_of_conduction_states_at_300_K_per_cm3": 4.3e+20, "conduction_bottom_at": "near k = (0.57, 0, −0.56)", "distance_to_the_next_conduction_band_eV": 0.17, "hole_mass_mₑ": 2.3, "hole_masses_by_direction_mₑ": {"at 4° from a": 1.6, "along b": 1.8, "at 4° from the normal to the ab plane": 7.7}, "hole_density_of_states_mass_mₑ": 4.0, "effective_density_of_valence_states_at_300_K_per_cm3": 2e+20, "valence_top_at": "zone-boundary point k = (0, 1, 0)", "distance_to_the_next_valence_band_eV": 0.19}, "structure": {"cell": {"a": 5.429, "b": 9.418, "c": 6.12, "beta": 107.2}, "sites": [["K", "2a", 0, 0, 0], ["K", "4g", 0, 0.3399, 0], ["Li", "2d", 0, 0.5, 0.5], ["Pd", "4h", 0, 0.1668, 0.5], ["O", "4i", 0.2102, 0, 0.6734], ["O", "8j", 0.2336, 0.3253, 0.6765]], "relaxed_in": "r²SCAN", "starting_structure": "a calculated one from the Alexandria database"}, "ground_state": {"method": "r²SCAN", "program": "dft", "energy_above_hull_meV_per_atom": 6, "magnetic_order": "none"}, "notes_on_the_results": {"notes": ["HSE06 puts the conduction bottom near k = (0.27, 1, 0.23), so the electrons' masses may differ from these.", "The gap of these bands, 1.68 eV, is well under HSE06's with spin–orbit coupling, 2.96, so their edges may be other states than the real ones, or have other shapes."]}, "run_times": {"this_property": ["r²SCAN single point with band energies, 5 runs (12 atoms, 80 k-points): from 9 s (bands at 114 k-points) to 20 s (bands at 320 k-points) on 16 vCPUs (Intel Xeon), summing to 76 s.", "r²SCAN single point with band energies (12 atoms, 80 k-points, bands at 1 k-point): 8 s on 4 vCPUs (Intel Xeon).", "BoltzTraP2, band interpolation and Boltzmann transport (12 atoms, 5 bands, 616 irreducible k-points): 8 s on 4 vCPUs (AMD EPYC).", "Together these used 21 vCPU-minutes."]}}